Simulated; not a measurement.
{"formula": "Na2TlInF6", "space_group": "R3", "property": "effective masses", "method": {"name": "r²SCAN without spin–orbit coupling or phonons, as the bare bands' conductivity masses, averaged over each edge's carriers at 300 K", "program": "The DFT code and BoltzTraP2 26.3.1", "known_error": "We have no test on bands as narrow as its holes', whose masses depend strongly on the functional, and whose real carriers often hop as small polarons, while in our tests the electrons' masses of 12 semiconductors were 8% off HSE06's."}, "notes": ["A carrier's mass is the harmonic mean over directions.", "The distance to the next band is the least at one k-point, among the states within 0.1 eV of the edge.", "Spin–orbit coupling on its heavy atoms can change the masses markedly.", "Coordinates of k are in the reciprocal axes of the conventional cell.", "The remaining notes are on the crystal's structure and ground state.", "Without spin–orbit coupling, the gap in r²SCAN of a halide of Tl or Pb is typically about 10% too narrow.", "With spin–orbit coupling a gap in r²SCAN is usually too narrow, so it needn't be nearer the real one than the gap without."], "values": {"electron_mass_mₑ": 0.83, "electron_masses_by_direction_mₑ": {"in the ab plane": 0.81, "along c": 0.88}, "electron_density_of_states_mass_mₑ": 0.82, "effective_density_of_conduction_states_at_300_K_per_cm3": 1.9e+19, "conduction_bottom_at": "zone-boundary point k = (0, 0, 1.5)", "distance_to_the_next_conduction_band_eV": 2.7, "hole_mass_mₑ": 4.1, "hole_masses_by_direction_mₑ": {"in the ab plane": 3.9, "along c": 4.6}, "hole_density_of_states_mass_mₑ": 15, "effective_density_of_valence_states_at_300_K_per_cm3": 1.4e+21, "valence_top_at": "zone-boundary point k = (0, 0.5, 1)", "distance_to_the_next_valence_band_eV": 1.74}, "structure": {"cell": {"a": 5.884, "c": 15.896}, "sites": [["Na", "3a", 0, 0, 0], ["Na", "3a", 0, 0, 0.4826], ["Tl", "3a", 0, 0, 0.2141], ["In", "3a", 0, 0, 0.6846], ["F", "9b", 0.0253, 0.3543, 0.4138], ["F", "9b", 0.0357, 0.5966, 0.2643]], "relaxed_in": "r²SCAN", "starting_structure": "a calculated one from the Alexandria database"}, "ground_state": {"method": "r²SCAN", "program": "dft", "energy_above_hull_meV_per_atom": 42, "magnetic_order": "none"}, "run_times": {"this_property": ["r²SCAN single point with band energies (10 atoms, 4×4×4 k-mesh, bands at 60 k-points): 11 s on 4 vCPUs (Intel Xeon).", "r²SCAN single point with band energies, 4 runs (10 atoms, 4×4×4 k-mesh): from 9 s (bands at 320 k-points) to 15 s (bands at 266 k-points) on 16 vCPUs, summing to 47 s.", "BoltzTraP2, band interpolation and Boltzmann transport (10 atoms, 2 bands, 583 irreducible k-points): 9 s on 4 vCPUs (AMD EPYC).", "Together these used 14 vCPU-minutes."]}}